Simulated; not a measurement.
{"formula": "EuHCl", "space_group": "P4/nmm", "property": "refractive index and optical absorption", "method": {"name": "r²SCAN by independent particles, moved to HSE06's gap, without excitons, local fields, phonons or spin–orbit coupling", "program": "dft", "known_error": "We have no test on magnets, and in our tests on 54 other crystals with direct gaps over 1.2 eV, it missed the refractive index measured below the gap by 3% on average."}, "notes": ["The onsets share the error of HSE06's gap. In our tests on three rock-salt chalcogenides of divalent europium, HSE06's gap was 1 to 1.5 eV narrower than the measured one, and we have no test on its other compounds.", "The remaining notes are on the crystal's structure and ground state.", "r²SCAN can make the volume of a compound of divalent Eu 5% too small.", "r²SCAN puts europium's filled 4f states too high, so the real gap may be much wider than r²SCAN's.", "r²SCAN can choose the wrong magnetic order, or give one to a crystal that really has none."], "caution": "Some of these results are doubtful; see the notes after them.", "values": {"refractive_index_at_long_wavelengths": 2.02, "electronic_permittivity": 4.09, "refractive_index_at_589_nm": 2.16, "refractive_index_at_589_nm_by_polarisation": {"across c": 2.2, "along c": 2.08}, "birefringence_at_long_wavelengths": 0.053, "birefringence_at_589_nm": 0.115, "abbe_number": null, "onset_of_direct_absorption_at_1_per_μm_eV": 2.35, "onset_above_band_gap_eV": 0.07, "onset_of_direct_absorption_at_10_per_μm_eV": 3.28, "direct_absorption_at_589_nm_per_μm": 0, "efficiency_of_an_ideal_solar_cell_0.5_μm_thick_by_direct_absorption_percent": 14.6}, "structure": {"origin_choice": 2, "cell": {"a": 4.013, "c": 6.926}, "sites": [["Eu", "2c", 0.25, 0.25, 0.201], ["H", "2a", 0.75, 0.25, 0], ["Cl", "2c", 0.25, 0.25, 0.6491]], "relaxed_in": "r²SCAN", "starting_structure": "a calculated one from the Materials Project"}, "ground_state": {"method": "r²SCAN", "program": "dft", "energy_above_hull_meV_per_atom": 0, "magnetic_order": "ferromagnetic"}, "notes_on_the_results": {"notes": ["Every transition is moved up by 1.84 eV, which makes the least direct gap 2.34 eV, as in HSE06. The band gap in HSE06 is 2.27 eV, and without phonons nothing is absorbed between the two.", "The transition across r²SCAN's least direct gap, at Z, is weak: its Kane energy 2|p|²/m is 0.18 eV, as a mean over polarisations (0.26 across c and 0.00 along c). That is summed over the 2 transitions within about 0.03 eV of the lowest. No transition at that point up to 3.0 eV higher has a mean Kane energy of 1 eV.", "Some polarisation reaches 1 per μm at 2.34 eV, and at 2.54 eV all of them do, a spread of 0.20 eV. By axis, it is first reached at 2.34 eV across c and 2.54 eV along c.", "Up to 9 eV, the mean ε₂, smoothed, has 5 peaks, of which the lowest in energy and the most prominent are 0.83 at 2.8 eV, 3.0 at 3.9 eV, 4.7 at 7.9 eV and 4.7 at 8.4 eV.", "The mean index rises by 0.1305 from 656 to 486 nm, for an Abbe number of 8.9, which doesn't count, since the crystal absorbs at or near those wavelengths.", "Sunlight (AM1.5G) offers 9.4 mA/cm² above the band gap of 2.27 eV, of which a film 500 nm thick on a mirror, with no reflection at its front, absorbs 8.0 by direct transitions. With only the radiative loss of a perfect absorber with that gap, a film's efficiency would be 14.6%. That is as uncertain as the absorption near the edge.", "The shift exceeds the gap that it corrects, so the strength of the absorption near the edge is uncertain. Where that absorption is strong, the index is uncertain too, even at long wavelengths. In a magnet one shift for all transitions is crude, and those within an ion's own shell, which colour many such crystals, are missing. r²SCAN misplaces the f levels of Eu, so the transitions from or to them are unreliable."]}, "run_times": {"this_property": ["HSE06 single point with band energies (6 atoms, 75 k-points, bands at 7 k-points, spin-polarised): 18 s on 16 vCPUs (AMD EPYC).", "r²SCAN single point with independent-particle optics, 2 runs (6 atoms, 864 k-points, spin-polarised): 53 s (1 k-point for the optics, 33 empty bands) and 3.9 min (47 empty bands) on 4 vCPUs (AMD EPYC).", "Together these used 24 vCPU-minutes."]}}